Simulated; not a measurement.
{"formula": "CuGaSeS", "space_group": "I2_12_12_1", "property": "surface energy and band edges", "of": {"face": "(1 1 0)", "terminations": ["CuGaSe2, with CuGaS2 at 1.93 Å beneath it as cut", "CuGaS2, with CuGaSe2 at 1.93 Å beneath it as cut"]}, "method": {"name": "r²SCAN on a slab, with HSE06 for the band edges that are marked so", "program": "dft", "known_error": "In our tests on ten faces, ionisation energies were on average 0.4 eV off in HSE06 and 0.8 in r²SCAN, and up to 1.1 and 1.7 too low (MgO), and seven faces' affinities 0.3 and 0.4 eV off on average, and up to 0.9 and 1.2; the surface energy is untested."}, "notes": ["The cut breaks 2.4 Cu–S (2.28 Å), 2.4 Cu–Se (2.42 Å), 2.4 Ga–S (2.32 Å) and 2.4 Ga–Se (2.41 Å) bonds per nm², for the two new faces together.", "The slab's two sides differ, so its energy and stress are their means, and any pair of numbers is in the order of the terminations.", "The slab is bare and stoichiometric. A learned potential (PET-OMat) chose its cut and starting positions, from which r²SCAN relaxed it, with its middle held. A reconstruction may have been missed.", "The remaining notes are on the crystal's structure and ground state.", "r²SCAN puts Cu's and Ag's filled d levels too high, so such a compound's gap is typically 0.6 to 1.1 eV too narrow, and can close."], "structure": {"cell": {"a": 5.437, "b": 5.477, "c": 10.821}, "sites": [["Cu", "4c", 0, 0.25, 0.1101], ["Ga", "4c", 0, 0.25, 0.6216], ["Se", "4a", 0.7593, 0, 0.25], ["S", "4b", 0.25, 0.9949, 0]], "relaxed_in": "r²SCAN", "starting_structure": "a calculated one from the Materials Project", "slab": {"atoms": 40, "thickness_A": 19.3, "surface_cell": {"a": 6.65, "b": 6.65, "gamma": 109.0}}}, "values": {"mean_surface_energy_J_per_m2": 0.47, "ionisation_energy_eV": [5.17, 5.24], "electron_affinity_eV": [4.26, 4.33], "ionisation_energy_hse06_eV": [5.79, 5.85], "electron_affinity_hse06_eV": [4.05, 4.1], "mean_tensile_surface_stress_averaged_over_directions_N_per_m": 0.5, "outer_atoms_move_out_from_slab_middle_A": [{"Se": {"least": 0.05, "greatest": 0.42}, "Ga": -0.56, "Cu": -0.59}, {"S": {"least": -0.05, "greatest": 0.26}, "Cu": -0.46, "Ga": -0.53}]}, "ground_state": {"method": "r²SCAN", "program": "dft", "energy_above_hull_meV_per_atom": 8, "magnetic_order": "none"}, "run_times": {"this_property": ["The learned potential PET-OMat, first guess at the structure, which DFT may not use (8 atoms): 8 s on 4 vCPUs (AMD EPYC).", "The learned potential PET-OMat, screening and relaxations of candidate slabs, 3 runs (at most 128 atoms): from 52 s (1 face) to 2.8 min (14 faces) on 16 vCPUs, summing to 5.0 min.", "r²SCAN single point, 9 runs (cell with vacuum): from 32 s (24 atoms, 25 k-points) to 69 s (40 atoms, 30 k-points) on 16 vCPUs (AMD EPYC), summing to 8.0 min.", "r²SCAN single point, 6 runs: from 32 s (8 atoms, 225 k-points) to 44 s (24 atoms, 9 k-points, cell with vacuum) on 4 vCPUs (AMD EPYC), summing to 3.8 min.", "r²SCAN relaxation in a fixed cell, 6 runs (cell with vacuum): from 35 s (24 atoms, 16 k-points, 6 steps) to 68 s (40 atoms, 20 k-points, 4 steps) on 16 vCPUs (AMD EPYC), summing to 5.2 min.", "r²SCAN single point with band energies, 3 runs (40 atoms, cell with vacuum): from 84 s to 2.3 min (both of those: 30 k-points, bands at 29 k-points) on 16 vCPUs (AMD EPYC), summing to 5.6 min.", "r²SCAN single point with band energies, 2 runs (8 atoms, bands at 1 k-point): 18 s (5×5×5 k-mesh) and 18 s (128 k-points) on 4 vCPUs (AMD EPYC).", "HSE06 single point with band energies (8 atoms, 5×5×5 k-mesh, bands at 1 k-point): 46 s on 16 vCPUs (AMD EPYC).", "HSE06 single point, 3 runs (24 atoms, 9 k-points, cell with vacuum): 8.2 to 9.6 min each on 16 vCPUs (AMD EPYC), summing to 26 min.", "Together these used 14 vCPU-hours.", "These runs were for 3 cuts of its faces together."]}}